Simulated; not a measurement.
{"formula": "SrNiGe2Si", "space_group": "I4mm", "property": "relaxed structure and formation energy", "method": {"name": "r²SCAN", "program": "dft", "known_error": "On alloys and other crystals with few anions or none in our tests, it missed measured formation enthalpies by 0.05 eV per atom and volumes by 1.5% on average. Its competing phases and elements may have used any of our builds. Put on one zero, their energies agreed within 0.13 meV per atom in nine of ten, but about one magnetic run in fifty ended in another state."}, "notes": ["A learned potential took the relaxation's first steps, and DFT finished it. No distortion of lower symmetry was looked for, except any that an order of spins or orbitals brings, so the crystal may be unstable against one.", "The hull is built from a list of measured and predicted phases of these elements, in the same method. Most of those were relaxed by a learned potential and then loosely by DFT, which in a few left the potential's cell as it was.", "In our tests the cohesive energies of 22 transition metals missed by 0.4 eV per atom on average, and a compound carries its elements' errors in proportion.", "The states at the Fermi level are averaged over about 0.1 eV.", "Our list of phases has no other structure of this formula, so none was compared."], "structure": {"cell": {"a": 4.323, "c": 9.809}, "sites": [["Sr", "2a", 0, 0, 0], ["Ni", "2a", 0, 0, 0.3577], ["Ge", "4b", 0, 0.5, 0.2484], ["Si", "2a", 0, 0, 0.5909]], "relaxed_in": "r²SCAN", "before_relaxation": {"source": "a calculated one from the Open Quantum Materials Database", "space_group": "I4mm", "cell": {"a": 4.341, "c": 9.839}, "sites": [["Sr", "2a", 0, 0, 0], ["Ni", "2a", 0, 0, 0.3598], ["Ge", "4b", 0, 0.5, 0.2489], ["Si", "2a", 0, 0, 0.5926]]}}, "values": {"formation_energy_eV_per_atom": -0.443, "energy_above_hull_meV_per_atom": 90, "cohesive_energy_eV_per_atom": 4.22, "band_gap_eV": 0.0, "states_at_fermi_level_per_eV_per_atom": 0.33, "unenhanced_sommerfeld_coefficient_mJ_per_K2_per_mol_of_atoms": 0.79, "density_g_per_cm3": 5.79, "volume_Å3_per_atom": 18.33, "magnetic_order": "none", "dimensions_of_bonding": 3, "is_polar": true, "nearest_neighbours_Å": {"Ni–Si": 2.29, "Ni–Ge": 2.41, "Sr–Si": 3.18}, "neighbours": {"Sr": "4 Si at 3.18 Å, 8 Ge (4 at 3.26 and 4 at 3.28 Å) and 4 Ni at 3.36 Å", "Ni": "1 Si at 2.29 Å, 4 Ge at 2.41 Å and 4 Sr at 3.36 Å", "Ge": "2 Ni at 2.41 Å (127° apart), 2 Si at 2.66 Å, 4 Ge at 3.06 Å and 4 Sr (2 at 3.26 and 2 at 3.28 Å)", "Si": "1 Ni at 2.29 Å, 4 Ge at 2.66 Å and 4 Sr at 3.18 Å"}, "lowest_mixture_of_other_formulas": [{"formula": "SrGe2", "space_group": "P-3m1", "share_of_atoms": 0.6, "formation_energy_eV_per_atom": -0.572, "structure_is_from": "the Materials Project"}, {"formula": "NiSi", "space_group": "Pnma", "share_of_atoms": 0.4, "formation_energy_eV_per_atom": -0.475, "structure_is_from": "the Materials Project"}], "energy_above_that_mixture_meV_per_atom": 90}, "notes_on_the_results": {"notes": ["The formation energy is relative to fcc Sr (ferromagnetic in r²SCAN, unlike the real metal; the moments lower that metal by about 8 meV per Sr atom), ferromagnetic fcc Ni, diamond Ge and diamond Si.", "No lower state came from starting with parallel or opposed spins."]}, "run_times": {"relaxation_and_ground_state": ["The learned potential PET-OMat, first guess at the structure, which DFT may not use (5 atoms): 9 s on 4 vCPUs (AMD EPYC).", "r²SCAN single point, 11 runs: from 7 s (5 atoms, 400 k-points, light settings) to 19 s (5 atoms, 128 k-points, spin-polarised) on 4 vCPUs, summing to 2.1 min.", "r²SCAN single point (10 atoms, 256 k-points, spin-polarised, light settings): 10 s on 16 vCPUs (AMD EPYC).", "r²SCAN relaxation, 2 runs (5 atoms): 12 s (400 k-points, 5 steps) and 20 s (972 k-points, 4 steps) on 4 vCPUs (AMD EPYC).", "r²SCAN single point with band energies (5 atoms, 512 k-points, bands at 210 k-points): 20 s on 4 vCPUs (AMD EPYC).", "Together these used 15 vCPU-minutes."]}}